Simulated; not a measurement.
{"formula": "Y3PdCu2", "space_group": "P4/mmm", "property": "Bader charges", "method": {"name": "r²SCAN, with Bader's analysis of the density", "program": "our DFT code", "known_error": "In our tests on over 100 crystals, our DFT code's and VASP's mean charges of an element differed by 0.01 e in the median, and by about 0.3 e at most, in perchlorates, where our DFT code's match a calculation with all the electrons."}, "notes": ["Sites are numbered by element in the order of the structure's list, and are given only where an element's atoms differ by 0.05 e or more.", "A Bader charge is not an oxidation state: in a salt it's usually smaller, and in an alloy it also counts how the atoms share the space.", "Our own script averages the atoms' charges, and gives any maximum of the density on a bond between two like atoms of a non-metal or metalloid to those atoms.", "Electrons between the atoms, as in an electride, count as an atom's unless the density has a maximum there."], "values": {"mean_charges_e": {"Y": 1.56, "Pd": -1.7, "Cu": -1.49}, "charges_of_unlike_sites_e": {"Y1": 1.52, "Y2": 1.58}, "mean_basin_volumes_Å3": {"Y": 16.3, "Pd": 27.5, "Cu": 24.8}}, "structure": {"cell": {"a": 3.481, "c": 10.393}, "sites": [["Y", "1a", 0, 0, 0], ["Y", "2g", 0, 0, 0.3317], ["Pd", "1d", 0.5, 0.5, 0.5], ["Cu", "2h", 0.5, 0.5, 0.1665]], "relaxed_in": "r²SCAN", "starting_structure": "a calculated one from the Alexandria database"}, "ground_state": {"method": "r²SCAN", "program": "our DFT code", "energy_above_hull_meV_per_atom": 34, "magnetic_order": "none"}, "run_times": {"this_property": ["Our DFT code, r²SCAN single point with Bader charges (6 atoms, 726 k-points): 16 s on 4 vCPUs (AMD EPYC)."]}}